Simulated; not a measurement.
{"formula": "AgGaTeSe", "space_group": "I2_12_12_1", "property": "Pockels effect", "method": {"name": "r²SCAN perturbation theory for χ⁽²⁾, the Raman tensors and the Born charges, and r²SCAN+rVV10 finite displacements for the vibrations at Γ, in a clamped cell at 0 K and at low optical frequency", "program": "The DFT code, with our own scripts for combining those by Veithen, Gonze and Ghosez's formula", "known_error": "In our tests on three crystals whose gaps in r²SCAN are under 1.5 eV, CdSe's r was 0.9 times the measured one, GaAs's 1.4 times, and CuCl's had the wrong sign."}, "notes": ["r is in Voigt's notation, with x, y and z along a, b and c. Symmetry gives the entries that aren't listed, and all change sign in the inverted crystal.", "Each largest value is over all polarisations of the light and directions of the field. The field's sense, which isn't given, is the one that makes r positive, and its parts' signs follow that.", "A field E changes the refractive index n by −n³rE/2.", "The values leave out spin–orbit coupling.", "The remaining notes are on the crystal's structure and ground state.", "r²SCAN+rVV10 puts Cu's and Ag's filled d levels too high, so such a compound's gap is typically 0.6 to 1.1 eV too narrow, and can close.", "With spin–orbit coupling a gap in r²SCAN+rVV10 is usually too narrow, so it needn't be nearer the real one than the gap without."], "structure": {"cell": {"a": 6.056, "b": 6.284, "c": 11.436}, "sites": [["Ag", "4c", 0, 0.25, 0.1086], ["Ga", "4c", 0, 0.25, 0.6192], ["Te", "4a", 0.7381, 0, 0.25], ["Se", "4b", 0.25, 0.9623, 0]], "relaxed_in": "r²SCAN+rVV10", "starting_structure": "a calculated one from the Materials Project"}, "values": {"largest_r_pm_per_V": 5.58, "largest_n3r_pm_per_V": 146, "largest_n3r_over_the_permittivity_along_the_field_pm_per_V": 12.8, "of_the_largest_r": {"light_polarised": "at θ = 52° from z and φ = 46° from x", "field": "at θ = 61° from z and φ = 43° from x", "electrons_part_pm_per_V": 4.87, "ions_part_pm_per_V": 0.71, "clamped_permittivity_along_the_field": 11.4, "vibrations_that_give_most": [{"frequency_cm-1": 151, "part_pm_per_V": 0.23, "kinetic_energy": "65% on Se and 33% on Ag"}, {"frequency_cm-1": 141, "part_pm_per_V": 0.18, "kinetic_energy": "59% on Te and 40% on Ag"}, {"frequency_cm-1": 115, "part_pm_per_V": 0.17, "kinetic_energy": "53% on Ag, 25% on Te and 15% on Ga"}]}, "r_pm_per_V": {"r41": -5.09, "r52": -4.93, "r63": -4.41}, "electrons_parts_pm_per_V": {"r41": -4.25, "r52": -4.24, "r63": -4.22}, "ions_parts_pm_per_V": {"r41": -0.84, "r52": -0.69, "r63": -0.19}, "refractive_indices_for_light_polarised": {"along a": 2.973, "along b": 2.972, "along c": 2.965}}, "ground_state": {"method": "r²SCAN+rVV10", "program": "dft", "energy_above_hull_meV_per_atom": 15, "magnetic_order": "none"}, "notes_on_the_results": {"notes": ["The electrons' response keeps r²SCAN's own gap, which is about 0.8 eV on its k-mesh, though a mesh can miss the band edges. The cell is clamped, as above its acoustic resonances, so the part that a piezoelectric strain adds is left out.", "The product n³r is largest for about the same light and field as r.", "The ratio of n³r to the clamped permittivity along the field is largest for about the same light and field as r."]}, "run_times": {"this_property": ["r²SCAN DFPT Raman tensors and χ⁽²⁾ with their ground state (8 atoms, 4×4×4 k-mesh, 7×7×7 k-mesh for the density and further k-points of its own for the field's response): 40 min on 16 vCPUs (Intel Xeon).", "r²SCAN+rVV10 finite-difference Γ-point phonons with their ground state (8 atoms, 5×5×5 k-mesh): 2.9 min on 4 vCPUs (AMD EPYC 9R45).", "r²SCAN DFPT permittivity and Born charges with their ground state (8 atoms, 5×5×5 k-mesh, 7×7×7 k-mesh for the density and further k-points of its own for the field's response): 1.9 min on 16 vCPUs (AMD EPYC).", "Together these used 11 vCPU-hours."]}}